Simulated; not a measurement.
{"step": "CH3C(CH3)N* → CH3C(CH2)N* + H*", "face": "Co(0001)", "about": "Part of a network of reactions for the thermal atomic layer deposition of Co on itself. The slab was cut from the crystal at rev-vdW-DF2's lattice (a = 2.478, c = 4.003 Å), and is 6.0 Å thick, with its lowest 50% of atoms held. It's a magnet in rev-vdW-DF2, with up to 1.7 μB on an atom, and the learned potentials that proposed its structures take no spin. In rev-vdW-DF2's tests of this slab with Cl, CO and an adatom, a finer k-mesh than the energies' moved an energy of adsorption by up to 0.02 eV (1.2%), a wider cell (where the site was the same) by 0.01 eV (0.7%), and more held layers by 0.02 eV (0.9%), where the percentages are of those energies' mean size. r²SCAN+rVV10 makes the clean slab a stronger magnet than rev-vdW-DF2 does (1.80 μB an atom against 1.67), and can stand apart on it: counted from CH₄ and H₂, it puts a C atom 0.67 eV higher, against at most 0.13 on the pure metals without spin.", "method": "Plane-wave PAW DFT in our DFT code. rev-vdW-DF2 made the structures and vibrations, from starts that learned potentials proposed, and r²SCAN+rVV10, optB88-vdW and RPBE are single points on those structures. optB88-vdW is close kin to rev-vdW-DF2, so their agreement shows little, and RPBE has no dispersion, so it binds large fragments too weakly. A star marks what is adsorbed. Each fragment is alone in its cell on a clean face, where a film that grows is crowded and rough. Energies are electronic, with no zero-point energy unless they say so. The slab is Co64, with its lowest 32 atoms held, in a cell of 0.85 nm² by 22.5 Å, with a dipole correction. Its k-mesh is 2×2 shifted for structures and 3×3 shifted for energies, which are extrapolated from a Gaussian smearing of 0.2 eV. Each energy had a search for lower electronic states. rev-vdW-DF2's also tested for a magnet, and the other methods have spin only where it found one. Wavenumbers are with the slab held still, so by the reduced mass the stretch of a bond to one of its atoms is too low, by up to about half where that atom is much the lighter. Reactants and products are each at their lowest found, and apart, from runs that aren't among those timed here. Atoms count as bonded within 1.22 times the sum of their covalent radii plus 0.1 Å, and hollows of different stacking aren't told apart.", "search": "The learned potential PET-MAD began 18 scans and 40 guesses with the bonds half made, and refined the lowest, which it also tried at 24 other places. Another learned potential climbed from 32 copies of the lowest tops. DFT tried 2 of the lowest paths, and a lower one may exist. Moves between sites and conformers are taken to be faster than the step. One calculator jumped between all these structures, which is the likely cause of any warning on its trajectory's energy.", "known_errors": ["Against 15 barriers of small molecules on Ru, Rh, Ir and NiAl, derived from measurements (three are those of functionals that match molecular beams, one of them RPBE), the mean absolute error was 0.41 eV (46% of the mean size) in rev-vdW-DF2, 0.50 (55%) in r²SCAN+rVV10, 0.35 (39%) in optB88-vdW and 0.16 (18%) in RPBE. On average rev-vdW-DF2 put the 7 from the gas 0.56 eV (77%) too low, the 5 splittings on the surface 0.29 eV (31%) too low and the 3 recombinations 0.28 eV (22%) too high. In rev-vdW-DF2, 29 differences between them of over 0.2 eV (0.87 on average) were 58% off, and 86% had the right sign. So rev-vdW-DF2 missed our pass mark (0.2 eV and 25%, with differences under 50% off and 85% right in sign). RPBE met it. Trends between faces are barely tested. No measured case had a halogen, a precursor or a large ligand, or was on Mo or a silicide.", "A random 162 steps were searched again on PET-MAD alone, about three times as hard and from another seed. In rev-vdW-DF2 its top was over 0.1 eV lower (about 14% of a typical barrier) in 24, and that much higher in 11. Only 10 of the lower ones were converged saddles that lead to the products, and those were at most 0.5 eV lower.", "As a test of the program alone, VASP made r²SCAN+rVV10 single points on the same structures for 1099 steps of smaller fragments without spin. Its barriers differed from our DFT code's by a mean 0.004 eV (0.6% of their mean size), and by at most 0.03."], "outcome": "The top is a saddle that was converged on DFT's forces, with a negative curvature along its mode. DFT relaxations from its two sides gave the structures before and after it. Those could stop at 0.05 eV/Å, so either may be a shelf and no true minimum.", "top_above_the_reactants_eV": {"rev-vdW-DF2": 0.84, "r²SCAN+rVV10": 1.01, "optB88-vdW": 0.95, "RPBE": 1.1, "range": "0.26 eV, 27% of their mean size (0.17 eV without RPBE)"}, "reaction_energy_eV": {"rev-vdW-DF2": -0.07, "r²SCAN+rVV10": -0.24, "optB88-vdW": 0.08, "RPBE": 0.24, "range": "0.48 eV, 305% of their mean size (0.32 eV without RPBE)", "signs": "differ"}, "rates": {"about": "By transition-state theory, at kT/h over the highest in free energy of the top and the two sides, with no tunnelling, diffusion or count of equivalent paths. Where two fragments meet, a constant is per site, and is to be multiplied by both coverages. The adsorbate's atoms vibrate harmonically on a rigid slab, with imaginary modes and those under 50 cm⁻¹ raised to that, which understates the entropy of what is loosely bound.", "°C": [200, 300, 400], "forward": {"rev-vdW-DF2_zero_point_change_to_the_top_eV": -0.16, "rev-vdW-DF2_prefactor_over_the_top_at_300_°C_per_s": "1.5e+12", "log10_rate_constant_per_s": {"rev-vdW-DF2": [4.9, 6.2, 7.2], "r²SCAN+rVV10": [3.1, 4.7, 5.9], "optB88-vdW": [3.8, 5.3, 6.4], "RPBE": [2.2, 3.9, 5.2], "range": [2.7, 2.3, 2.0], "range_without_RPBE": [1.8, 1.5, 1.3]}}, "backward": {"rev-vdW-DF2_zero_point_change_to_the_top_eV": -0.02, "rev-vdW-DF2_prefactor_over_the_top_at_300_°C_per_s": "1.6e+13", "log10_rate_constant_per_s": {"rev-vdW-DF2": [3.7, 5.4, 6.6], "r²SCAN+rVV10": [0.0, 2.4, 4.0], "optB88-vdW": [4.1, 5.8, 6.9], "RPBE": [4.2, 5.8, 7.0], "range": [4.2, 3.4, 3.0], "range_without_RPBE": [4.1, 3.4, 2.9]}}}, "in_rev-vdW-DF2": {"apart": {"CH3C(CH3)N*": "C to 1 Co; N to 3 Co", "CH3C(CH2)N*": "C to 2 Co; C to 1 Co; N to 3 Co", "H*": "H to 3 Co"}, "along_the_path": {"before": {"eV_against_the_top_on_the_structures_mesh": -0.81, "parting_C1–H4_Å": 1.1, "bonded": "C to 1 Co; N to 3 Co"}, "top": {"eV_against_the_top_on_the_structures_mesh": 0.0, "parting_C1–H4_Å": 1.55, "bonded": "C to 1 Co (×2); H to 1 Co; N to 3 Co"}, "after": {"eV_against_the_top_on_the_structures_mesh": -0.42, "parting_C1–H4_Å": 2.41, "bonded": "C to 1 Co (×2); H to 3 Co; N to 3 Co"}}, "at_the_top": {"bonds_to_the_slab_Å": {"C1–Co(s)": [2.18], "H4–Co(s)": [1.57], "C5–Co(s)": [2.12], "N10–Co(s)": [1.86, 1.9, 1.93]}, "own_bonds_Å": {"C1–C5": 1.49, "C5–C6": 1.51, "C5–N10": 1.36}, "bader_charge_e": -0.79, "bader_charges_e": {"C1": -0.15, "C5": 0.39, "C6": 0.03, "N10": -1.11}, "work_function_eV": {"clean": 5.21, "with_it": 4.36}, "d_band_centre_of_the_bonded_atoms_when_clean_eV": -1.39, "moment_of_the_cell_μB": {"clean": 106.89, "with_it": 104.91}, "largest_move_of_a_slab_atom_Å": 0.13, "wavenumbers_cm-1": "992i 109 118 188 206 265 298 331 391 473 517 591 663 821 939 976 1031 1089 1192 1307 1346 1381 1415 1424 1690 2913 2951 2983 3014 3020", "structure_Å": "C1 0.00 0.00 2.21; H2 -0.67 -0.86 2.39; H3 -0.15 0.76 2.99; H4 -0.62 1.09 1.29; C5 1.43 -0.36 2.04; C6 2.43 0.13 3.06; H7 3.45 -0.14 2.78; H8 2.37 1.23 3.16; H9 2.20 -0.31 4.05; N10 1.74 -1.41 1.23; Co(s) -0.64 0.04 0.12; Co(s) 1.86 0.08 0.01; Co(s) 0.56 -2.16 0.01; Co(s) 3.11 -2.13 0.12"}}, "run_times": ["a search for a fragment's poses with the learned potential PET-MAD (74 atoms): 456 s on 16 vCPUs (AMD EPYC).", "a search for a step's saddles with the learned potential PET-MAD (74 atoms): 939 s on 16 vCPUs (AMD EPYC).", "rev-vdW-DF2 search for a saddle and its ends in our DFT code, with the learned potential PET-MAD choosing the steps (74 atoms): 1,570 s on 16 vCPUs (Intel Xeon).", "rev-vdW-DF2 relaxation of a slab in our DFT code (64 atoms): 82 s on 16 vCPUs (Intel Xeon).", "rev-vdW-DF2 single point on a slab in our DFT code, with a search for lower electronic states, 3 runs (64 to 74 atoms): 138 to 294 s each on 16 vCPUs (Intel Xeon).", "r²SCAN+rVV10 single point on a slab in our DFT code, with a search for lower electronic states, 2 runs (64 to 74 atoms): 241 to 328 s each on 16 vCPUs (AMD EPYC).", "optB88-vdW single point on a slab in our DFT code, with a search for lower electronic states, 2 runs (64 to 74 atoms): 277 to 579 s each on 16 vCPUs (Intel Xeon).", "RPBE single point on a slab in our DFT code, with a search for lower electronic states, 2 runs (64 to 74 atoms): 124 to 883 s each on 16 vCPUs (AMD EPYC, Intel Xeon).", "searches for saddles and their ends with a learned potential, and not DFT (74 atoms): 22 s on one shared H100.", "rev-vdW-DF2 force constants of an adsorbate by finite differences in our DFT code, 2 runs (74 atoms): 600 to 636 s each on 16 vCPUs (AMD EPYC)."]}